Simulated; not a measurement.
{"formula": "BaMg9In2", "space_group": "I4_1/amd", "property": "plasma frequency and Fermi velocity", "method": {"name": "r²SCAN", "program": "The DFT code and BoltzTraP2 26.3.1", "known_error": "In our tests on 28 metals, its plasma frequencies missed the measured ones by 13% in the median and were mostly too high, most of all in the magnets Fe and FeSn, at 1.7 and 2.6 times the measured."}, "notes": ["BoltzTraP2 interpolated the bands from 1881 irreducible k-points. The sums over the Fermi surface are at 300 K, without spin–orbit coupling. The plasma frequency is Drude's, unscreened. All electrons are taken to have one mean free path λ, which isn't calculated. Correlations that make electrons heavier are left out."], "values": {"plasma_frequency_eV": 2.98, "rms_fermi_velocity_1e5_m_per_s": 4.16, "resistivity_times_mean_free_path_1e-16_ohm_m2": 25.5, "lowest_plasma_frequency_eV": 2.58, "highest_plasma_frequency_eV": 3.64, "resistivity_times_mean_free_path_along_best_axis_1e-16_ohm_m2": 18.5, "resistivity_times_mean_free_path_along_worst_axis_1e-16_ohm_m2": 31.3}, "structure": {"origin_choice": 2, "cell": {"a": 12.331, "c": 8.017}, "sites": [["Ba", "4a", 0, 0.75, 0.125], ["Mg", "4b", 0, 0.25, 0.375], ["Mg", "32i", 0.1237, 0.0464, 0.1826], ["In", "8d", 0, 0, 0.5]], "relaxed_in": "r²SCAN", "starting_structure": "a calculated one from the Alexandria database"}, "ground_state": {"method": "r²SCAN", "program": "dft", "energy_above_hull_meV_per_atom": 12, "magnetic_order": "none"}, "notes_on_the_results": {"notes": ["The plasma frequency is 2.58 eV in the ab plane and 3.64 along c, with a root mean square of 2.98. On their own k-mesh, these sums have 0.50 states per eV and atom at the Fermi level.", "The resistivity times λ is 31.3 × 10⁻¹⁶ Ω m² in the ab plane and 18.5 along c, with a harmonic mean of 25.5."]}, "run_times": {"this_property": ["r²SCAN single point with band energies, 12 runs (24 atoms, 96 k-points): from 13 s (bands at 26 k-points) to 2.1 min (bands at 941 k-points) on 16 vCPUs (AMD EPYC), summing to 11 min.", "BoltzTraP2, band interpolation and Boltzmann transport, 6 runs (24 atoms): from 2 s (9 bands, 26 irreducible k-points) to 26 s (11 bands, 1,881 irreducible k-points) on 4 vCPUs (AMD EPYC), summing to 46 s.", "Together these used 3.1 vCPU-hours."]}}